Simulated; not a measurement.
{"formula": "Sr2Pt3Ga4Al", "space_group": "P-4m2", "property": "optical response and colour of a metal", "method": {"name": "r²SCAN", "program": "dft", "known_error": "In our tests on 21 metals, its reflectance near 633 nm missed the measured one by 4 percentage points in the median, but by 19 to 28 in copper, TiN and AuAl₂, and in an earlier test by 38 in VN."}, "notes": ["The spectrum is that of independent particles, without local fields or spin–orbit coupling. The free electrons' damping isn't calculated, but taken as 0.1 eV. The transitions between bands are smeared by 0.1 eV, and their lifetimes, which would smooth peaks and dips, are left out.", "A reflectance is a flat surface's at normal incidence, and the colour is that of its mirror reflection in daylight. They and ε are means over polarisations. The film is free-standing and has that mean ε, and the sunlight is AM1.5G. The sphere is far smaller than the wavelength, and a value for a range is a mean over photon energy.", "The lowest plasmon is taken as the first energy at which ε₁ rises through zero with an ε₂ under 2, or under 5 if that zero is sharp. The strongest peak of energy loss can lie far higher. Over 8 eV ε₁ often grazes zero, so the plasmon can be many eV wide, and another zero could have counted. Its energy hasn't been tested against measurement."], "values": {"unscreened_plasma_energy_of_free_electrons_eV": 4.88, "least_unscreened_plasma_energy_over_polarisations_eV": 2.86, "polarisation_of_plasmon_and_onset": "across c", "lowest_plasmon_eV": 13.4, "interband_onset_eV": null, "reflectance_percent": {"450 nm": 56, "550 nm": 58, "633 nm": 64, "650 nm": 64}, "permittivity_at_633_nm": {"ε1": -10, "ε2": 15}, "interband_ε2": {"0.5 eV": 59, "0.75 eV": 43, "1 eV": 30, "1.25 eV": 27, "1.5 eV": 19, "2 eV": 14, "3 eV": 6.7, "5 eV": 5.9}, "plasmonic_quality_−ε1/ε2_at_633_nm": 0.66, "colour_CIELAB": {"L*": 81, "a*": 3, "b*": 4, "C*": 5}, "sunlight_absorbed_by_an_opaque_piece_percent": 34, "daylight_through_a_10_nm_film_percent": 33, "width_of_hyperbolic_range_eV": 0.0, "absorption_of_a_small_sphere_in_water_um2_per_um3": {"400 to 700 nm": 26, "700 to 1350 nm": 5.4}, "mean_interband_ε2_from_800_to_2500_nm": 33}, "structure": {"cell": {"a": 4.279, "c": 10.876}, "sites": [["Sr", "2g", 0, 0.5, 0.253], ["Pt", "1a", 0, 0, 0], ["Pt", "2g", 0, 0.5, 0.6271], ["Ga", "1c", 0.5, 0.5, 0.5], ["Ga", "1d", 0, 0, 0.5], ["Ga", "2g", 0, 0.5, 0.8632], ["Al", "1b", 0.5, 0.5, 0]], "relaxed_in": "r²SCAN", "starting_structure": "a calculated one from the Alexandria database"}, "ground_state": {"method": "r²SCAN", "program": "dft", "energy_above_hull_meV_per_atom": 64, "magnetic_order": "none"}, "notes_on_the_results": {"notes": ["The free electrons' plasma energy is 4.88 eV (5.6 across c and 2.9 along c). The plasmon is given for light polarised across c, where the crystal conducts best. That polarisation's ε₁ first rises through zero at 4.92 eV, but with an ε₂ of 5.6 that is too damped to count as a plasmon. The lowest zero that is sharp, or has little loss, is the plasmon at 13.40 eV.", "For light polarised across c, the ε₂ of the transitions between bands is already over 1 at 0.3 eV, the lowest energy that is looked at, so no onset is given. A clear window, in which it stays under 1 just above the plasmon, is looked for only where the plasmon lies under 5 eV.", "At 633 nm, by axis, ε is −7.5 + 13i across c and −15 + 19i along c. Depending on the polarisation, it reflects 61% across c and 71% along c, a contrast of 10 points.", "The absorption of a small sphere of it in water has no strong, clear peak between 0.5 and 5 eV, but rises to 72 μm² per μm³ by 5 eV. The sphere's plasmon needs ε₁ near −3.5 and a small ε₂.", "From 3.04 eV to 4.48 eV, ε₁ is negative for one polarisation and positive for another, and that is the widest of several such stretches. But to count as hyperbolic it has to be larger in size than ε₂ in both, and no such range is 0.05 eV wide. Within that stretch it comes nearest at 3.43 eV, where ε is −1.8 + 7.1i across c and 1.9 + 7.7i along c."]}, "run_times": {"this_property": ["r²SCAN single point with independent-particle optics (10 atoms, 294 k-points, 147-point k-mesh for the optics, 152 bands, k·p interpolation between the k-points): 2.2 min on 4 vCPUs (AMD EPYC)."]}}